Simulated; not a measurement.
{"title": "NH₃(g) → NH₂* + H*, at two bonded surface atoms (bare Al and bare N) on GaN(10-10)", "sort": "dissociative adsorption", "process": "epitaxy on GaN from the vapour, or its doping, pretreatment or contamination", "equation": "NH₃(g) → NH₂* + H*", "surface": "GaN(10-10): the unreconstructed m-plane. It is clean. The site is two bonded surface atoms (Al and N), which are bare. In the equation, * marks a group on the surface.", "molecules": ["ammonia"], "series": [{"series": "dissociative adsorption, as the site's atoms change (reaction: NH₃(g) → NH₂* + H*; crystal: GaN; face: (10-10); cover of the other sites: none; site: two bonded surface atoms)", "what_changes": "the site's atoms", "here": "at two bonded surface atoms (bare Al and bare N)"}, {"series": "dissociative adsorption, as the reaction changes (crystal: GaN; face: (10-10); cover of the other sites: none; at two bonded surface atoms (bare Al and bare N))", "what_changes": "the reaction", "here": "NH₃(g) → NH₂* + H*"}], "method": {"slab": "The slab has 6 atomic layers, and was built at the bulk's r²SCAN+rVV10 lattice constants. Its lowest two layers are held, as is the underside's ending of H. The top's reconstruction and cover were chosen, and weren't tested against others. For this record DFT relaxed all but the 48 held atoms of the slab's 112 (AlGa₄₇N₄₈H₁₆), in a periodic cell of 12.71 by 10.35 Å at 90° (1.32 nm²) that is 22.5 Å high.", "dft": "Plane-wave PAW DFT in our DFT code, with a cutoff of 510 eV (around which the plane waves fade out), a 2×2 mesh of k-points shifted from Γ by 0.5 and 0.5 of a step, Gaussian smearing of 0.02 eV and a dipole correction. Each gas is one molecule in a box, at the same cutoff. Structures were converged on r²SCAN+rVV10's own forces, to 0.03 eV/Å unless a doubt says otherwise, by our optimiser, in which a learned potential only chooses the next point. Each energy is then a single point with a search for lower electronic states, magnetic ones included. The values in HSE06-D3(BJ), rev-vdW-DF2, RPBE and ωB97M-V are such single points on r²SCAN+rVV10's structures, and not those methods' own minima or saddles. RPBE has no dispersion term, so can put a state that dispersion binds, as it does a large adsorbed molecule, far too high.", "search": "Paths were searched with the potential PET-MAD (PET-MAD-S 1.6, learned from r²SCAN without spin), with D3(BJ) added. From 2 choices of reacting atoms it relaxed 98 poses with the bonds half made, tried to climb from 9 of them to saddles, and drove the bonds from 10 other starts, and found 13 paths, repeats included. The choices were of these sorts: NH₂ goes to the Al atom and H to the N atom; NH₂ goes to the N atom and H to the Al atom. 2 of the lowest paths were then tried in DFT. The record gives one that runs downhill from the gas if there is one, and otherwise the lowest, preferring those without side reactions. Each saddle has a negative curvature in DFT, and was followed down on both sides. A lower path, or another reaction altogether, may exist. Any barrier between the gas and the path's start wasn't searched for in DFT.", "zero_point_terms": "They are harmonic, from the vibrations of 10 atoms at and around the reacting bonds, with all the others held. Each is for r²SCAN+rVV10's own states, and needn't suit a method whose value is between others.", "warnings": "The optimiser's points go through the program's interface for dynamics, which can warn of a trajectory's energy whenever the search jumps to an unrelated structure. A real change of electronic state at a given structure shows against its single point, and is then listed as a doubt."}, "known_errors": ["This sort of step missed our check against measurements. Against 3 measured activation energies of hydrides' and HCl's sticking on Si(001) and Ge(001), with zero-point terms added and the lowest of our mechanisms for each, r²SCAN+rVV10 was off by 0.33 eV on average (98% of their mean size), and too low in each. On the same structures the error was 0.26 eV (77%) in HSE06-D3(BJ), 0.21 eV (62%) in rev-vdW-DF2, 0.19 eV (57%) in RPBE. An apparent activation energy of sticking is only a rough measure of the saddle's energy from the gas.", "In 94 random steps of this kind, a second search with two to four times the tries found a path more than 0.1 eV lower, or one with no barrier, in 6, where barriers averaged 1.0 eV. Six slower ones hadn't ended, and neither search can find a mechanism that wasn't among its routes.", "On our structures, mostly of non-metals, VASP's single points repeated 133 of r²SCAN+rVV10's barriers to 0.008 eV on average (1% of their mean size), and 159 reaction energies to 0.012 eV (1%). A finer k-mesh moved such values by under 0.01 eV on average (under 1%), and by 0.17 eV at most.", "Energies are electronic ones, extrapolated to no smearing, with no zero-point, thermal or entropy terms and no spin–orbit coupling. They hold for this slab and coverage, and the slab's size wasn't varied for this case."], "doubts": ["Some of these results are doubtful; see the notes after them."], "reacting_bonds": {"site_and_mechanism": "NH₂ goes to the Al atom and H to the N atom", "bonds_to_form": ["N113–Al2", "H114–N6"], "bonds_to_break": ["N113–H114"]}, "outcome": "One saddle was found on the path.", "values": [{"quantity": "barrier", "definition": "The energy of the saddle less that of the adsorbed complex. The path itself starts 0.14 eV above the latter, and no barrier between those two was calculated.", "eV": {"r²SCAN+rVV10": 0.82, "HSE06-D3(BJ)": 0.8, "rev-vdW-DF2": 0.8, "RPBE": 0.76, "ωB97M-V": 0.9}, "agreement": "The slab's 4 methods with dispersion span 0.10 eV, or 12% of r²SCAN+rVV10's value.", "zero_point_term_to_add_eV": {"r²SCAN+rVV10": -0.15}}, {"quantity": "saddle's energy from the gas", "definition": "The energy of the saddle less that of the reactants apart. It's negative where the saddle lies below the gas's level.", "eV": {"r²SCAN+rVV10": -1.2, "HSE06-D3(BJ)": -1.19, "rev-vdW-DF2": -1.08, "RPBE": -0.65, "ωB97M-V": -1.05}, "agreement": "The slab's 4 methods with dispersion agree on the sign, and span 0.15 eV, or 12% of r²SCAN+rVV10's value. RPBE, without dispersion, has the same sign as r²SCAN+rVV10.", "zero_point_term_to_add_eV": {"r²SCAN+rVV10": -0.03}}, {"quantity": "reverse barrier", "definition": "The energy of the saddle less that of the path's end.", "eV": {"r²SCAN+rVV10": 1.12, "HSE06-D3(BJ)": 1.16, "rev-vdW-DF2": 1.05, "RPBE": 1.08, "ωB97M-V": 1.29}, "agreement": "The slab's 4 methods with dispersion span 0.24 eV, or 21% of r²SCAN+rVV10's value.", "zero_point_term_to_add_eV": {"r²SCAN+rVV10": -0.08}}, {"quantity": "adsorption energy", "definition": "The energy of the adsorbed complex less that of the reactants apart. It's negative where the gas binds, before it reacts. Only places near the reacting sites were searched.", "eV": {"r²SCAN+rVV10": -2.02, "HSE06-D3(BJ)": -1.99, "rev-vdW-DF2": -1.88, "RPBE": -1.41, "ωB97M-V": -1.94}, "agreement": "The slab's 4 methods with dispersion agree on the sign, and span 0.14 eV, or 7% of r²SCAN+rVV10's value. RPBE, without dispersion, has the same sign as r²SCAN+rVV10.", "zero_point_term_to_add_eV": {"r²SCAN+rVV10": 0.12}}, {"quantity": "reaction energy", "definition": "The energy of the path's end less that of the reactants apart. It's negative where the step releases energy. The product is the minimum in which this path ends, and may not be the lowest.", "eV": {"r²SCAN+rVV10": -2.32, "HSE06-D3(BJ)": -2.35, "rev-vdW-DF2": -2.13, "RPBE": -1.73, "ωB97M-V": -2.34}, "agreement": "The slab's 4 methods with dispersion agree on the sign, and span 0.22 eV, or 9% of r²SCAN+rVV10's value. RPBE, without dispersion, has the same sign as r²SCAN+rVV10.", "zero_point_term_to_add_eV": {"r²SCAN+rVV10": 0.05}}, {"quantity": "reaction energy to the lowest product found", "definition": "The same equation's energy, to the lowest product of a separate search over sites and conformers, which a learned potential proposed and DFT relaxed. No path to that product was calculated. This case's series take this value. Its route or site, before it relaxed: NH₂ goes to the Al atom and H to the N atom. In it Al2 is bonded to N113, N22, N23 and N6; N6 is bonded to H114, Al2, Ga26 and Ga27; N113 is bonded to H116, H115 and Al2; H114 is bonded to N6.", "eV": {"r²SCAN+rVV10": -2.53, "HSE06-D3(BJ)": -2.53, "rev-vdW-DF2": -2.34, "RPBE": -1.94, "ωB97M-V": -2.54}, "agreement": "The slab's 4 methods with dispersion agree on the sign, and span 0.20 eV, or 8% of r²SCAN+rVV10's value. RPBE, without dispersion, has the same sign as r²SCAN+rVV10."}], "rate_constants": {"about": "log₁₀ of rates in s⁻¹ over one saddle at one site, by harmonic transition-state theory. Each takes its method's energies, and r²SCAN+rVV10's quantum vibrations of the atoms that the zero-point terms cover, with those under 50 cm⁻¹ raised to that. The spread is that of the methods with dispersion. It isn't the whole error, since tunnelling, other paths, anharmonic motion and the other atoms' entropy are left out. None is given where a barrier is too low for the theory, or from a molecule that the method binds by under 3kT. They haven't been checked against measurements, and aren't rates of growth or etching.", "tables": [{"of": "From the adsorbed complex over the saddle. The molecule can desorb instead, so this doesn't rank gases by how readily they react.", "rates": [{"celsius": 700, "log10_per_second": {"r²SCAN+rVV10": 9.7, "HSE06-D3(BJ)": 9.8, "rev-vdW-DF2": 9.8, "RPBE": 10.0, "ωB97M-V": 9.3}, "spread_in_decades": 0.5}, {"celsius": 900, "log10_per_second": {"r²SCAN+rVV10": 10.4, "HSE06-D3(BJ)": 10.4, "rev-vdW-DF2": 10.4, "RPBE": 10.6, "ωB97M-V": 10.0}, "spread_in_decades": 0.4}, {"celsius": 1100, "log10_per_second": {"r²SCAN+rVV10": 10.8, "HSE06-D3(BJ)": 10.9, "rev-vdW-DF2": 10.9, "RPBE": 11.0, "ωB97M-V": 10.5}, "spread_in_decades": 0.4}]}, {"of": "Backwards from the path's end over the saddle.", "rates": [{"celsius": 700, "log10_per_second": {"r²SCAN+rVV10": 6.7, "HSE06-D3(BJ)": 6.5, "rev-vdW-DF2": 7.1, "RPBE": 6.9, "ωB97M-V": 5.8}, "spread_in_decades": 1.3}, {"celsius": 900, "log10_per_second": {"r²SCAN+rVV10": 7.6, "HSE06-D3(BJ)": 7.5, "rev-vdW-DF2": 7.9, "RPBE": 7.8, "ωB97M-V": 6.9}, "spread_in_decades": 1.0}, {"celsius": 1100, "log10_per_second": {"r²SCAN+rVV10": 8.3, "HSE06-D3(BJ)": 8.2, "rev-vdW-DF2": 8.6, "RPBE": 8.5, "ωB97M-V": 7.7}, "spread_in_decades": 0.9}]}]}, "states": {"about": "All of these are r²SCAN+rVV10's, unless a key names another method. An atom's number is its place in the cell, and a bonded neighbour is any atom within about 1.3 times the sum of the covalent radii, which at a saddle can be a mere contact. Energies count from the surface before the step, with any arriving gas far away. An imaginary wavenumber is from DFT's curvature along a direction that the optimiser's model gave, so its size is a lower limit. Stiff vibrations are the harmonic ones above 1300 cm⁻¹, of the atoms around the reacting bonds alone. A slab's gap and edges are those of the whole thin slab at its k-points, surface states and underside included, so they aren't the material's own. Those points omit Γ, so they can overstate even the slab's gap, and serve only to compare states. Where a molecule has no bound empty level, its LUMO is a state of its box. The dipole is the whole cell's, and is positive where its positive end is on top.", "in_order": [{"state": "the surface before the step", "is": "a minimum", "bonded_neighbours_Å": {"Al2": "N6 1.76, N22 1.84, N23 1.84", "N6": "Al2 1.76, Ga26 1.88, Ga27 1.88"}, "bader_charges_e": {"Al2": 2.43, "N6": -1.94}, "gap_eV": {"r²SCAN+rVV10": 2.67, "HSE06-D3(BJ)": 3.49}, "band_edges_from_the_vacuum_eV": {"r²SCAN+rVV10": {"highest_filled": -5.88, "lowest_empty": -3.21}, "HSE06-D3(BJ)": {"highest_filled": -6.28, "lowest_empty": -2.8}}, "dipole_e_Å": 0.17}, {"state": "the arriving gas", "is": "a molecule of NH₃", "lengths_Å": {"N113–H114": 1.01}, "stiff_vibrations_per_cm": [1670, 1671, 3473, 3592, 3595], "bonded_neighbours_Å": {"N113": "H114 1.01, H115 1.01, H116 1.01", "H114": "N113 1.01"}, "bader_charges_e": {"N113": -1.05, "H114": 0.35}, "homo_lumo_gap_eV": {"r²SCAN+rVV10": 6.23, "HSE06-D3(BJ)": 6.76}}, {"state": "the adsorbed complex", "is": "a minimum off the path, the lowest that was found with the gas whole, which may lie at another site", "energy_eV": -2.02, "lengths_Å": {"N113–H114": 1.02, "N113–Al2": 1.98, "H116–N14": 1.87}, "stiff_vibrations_per_cm": [1317, 1625, 1663, 2849, 3489, 3555], "bonded_neighbours_Å": {"Al2": "N6 1.79, N22 1.89, N23 1.89, N113 1.98", "N14": "Ga10 1.82, Ga18 1.92, Ga19 1.92", "N113": "H114 1.02, H115 1.02, H116 1.05, Al2 1.98", "H114": "N113 1.02", "H116": "N113 1.05"}, "bader_charges_e": {"Al2": 2.5, "N14": -1.61, "N113": -1.32, "H114": 0.4, "H116": 0.48, "sum over the atoms from the gas": -0.03}, "gap_eV": {"r²SCAN+rVV10": 2.49, "HSE06-D3(BJ)": 3.32}, "dipole_e_Å": 0.65}, {"state": "the path's start", "is": "a minimum", "energy_eV": -1.88, "lengths_Å": {"N113–Al2": 2.01, "H114–N6": 3.15, "N113–H114": 1.02}}, {"state": "the saddle", "is": "a saddle", "energy_eV": -1.2, "lengths_Å": {"N113–Al2": 1.91, "H114–N6": 1.41, "N113–H114": 1.28}, "angles_deg": {"H114–N113–Al2": 70, "N113–H114–N6": 137}, "imaginary_wavenumber_per_cm": 1343, "stiff_vibrations_per_cm": [1511, 1534, 1748, 3503, 3591], "bonded_neighbours_Å": {"Al2": "N6 1.87, N22 1.87, N23 1.87, N113 1.91, H114 1.91", "N6": "Al2 1.87, Ga27 1.88, Ga26 1.88", "N113": "H115 1.01, H116 1.01, H114 1.28, Al2 1.91", "H114": "N113 1.28, Al2 1.91"}, "bader_charges_e": {"Al2": 2.5, "N6": -1.84, "N113": -1.41, "H114": 0.48, "sum over the atoms from the gas": -0.15}, "gap_eV": {"r²SCAN+rVV10": 2.71, "HSE06-D3(BJ)": 3.53}, "dipole_e_Å": 0.47}, {"state": "the path's end", "is": "a minimum", "energy_eV": -2.32, "lengths_Å": {"N113–Al2": 1.8, "H114–N6": 1.02, "N113–H114": 2.73}, "stiff_vibrations_per_cm": [1580, 3433, 3529, 3599], "bonded_neighbours_Å": {"Al2": "N113 1.80, N22 1.91, N23 1.91, N6 1.92", "N6": "H114 1.02, Al2 1.92, Ga27 1.93, Ga26 1.93", "N113": "H116 1.01, H115 1.01, Al2 1.80", "H114": "N6 1.02"}, "bader_charges_e": {"Al2": 2.51, "N6": -1.66, "N113": -1.53, "H114": 0.38, "sum over the atoms from the gas": -0.45}, "gap_eV": {"r²SCAN+rVV10": 2.32, "HSE06-D3(BJ)": 3.28}, "dipole_e_Å": 0.15}]}, "structures": {"about": "Positions in Å of the reacting groups and the atoms that hold them, with the vacuum along +z. The slab is periodic in its plane, so two bonded atoms may be printed a cell apart. The minima and saddles are r²SCAN+rVV10's.", "the path's start": "Al2 4.76 2.63 13.80; N6 4.77 4.43 13.87; N22 3.21 1.92 13.00; N23 6.32 1.92 13.00; Ga26 3.21 5.11 13.09; Ga27 6.32 5.11 13.09; N113 4.76 1.80 15.63; H114 4.79 2.50 16.37; H115 5.54 1.16 15.74; H116 3.94 1.21 15.76", "the saddle": "Al2 4.77 2.59 13.80; N6 4.77 4.46 13.85; N22 3.21 1.92 13.00; N23 6.32 1.92 13.00; Ga26 3.19 5.12 13.07; Ga27 6.34 5.12 13.07; N113 4.77 2.79 15.71; H114 4.77 3.94 15.16; H115 5.59 2.58 16.26; H116 3.95 2.58 16.27", "the path's end": "Al2 4.77 2.53 13.96; N6 4.77 4.44 13.83; N22 3.22 1.94 13.01; N23 6.31 1.94 13.01; Ga26 3.15 5.12 13.02; Ga27 6.38 5.12 13.02; N113 4.77 2.13 15.72; H114 4.77 4.71 14.82; H115 5.57 1.69 16.14; H116 3.96 1.68 16.14"}, "notes_on_the_results": {"doubts": ["DFT gives the path's end an imaginary vibration, of 270i cm⁻¹, so it may be no true minimum."]}, "run_times": ["relaxations with the learned potential PET-MAD and D3(BJ) (112 atoms): 32 s on 8 vCPUs (AMD EPYC).", "search for the step's paths with the learned potential PET-MAD and D3(BJ) (116 atoms): 2,751 s on 16 vCPUs (AMD EPYC).", "r²SCAN+rVV10 relaxation in our DFT code, with the learned potential PET-MAD choosing the steps, 5 runs (112 to 116 atoms): 54 to 92 s each on 16 vCPUs (AMD EPYC, Intel Xeon, Intel Xeon 6975P-C).", "r²SCAN+rVV10 single point in our DFT code, with a search for lower electronic states, 8 runs (112 to 116 atoms): 89 to 438 s each on 16 vCPUs (AMD EPYC, Intel Xeon).", "r²SCAN+rVV10 relaxation of a molecule in our DFT code, with the learned potential PET-MAD choosing the steps (4 atoms): 12 s on 8 vCPUs (AMD EPYC).", "r²SCAN+rVV10 single point of a molecule in our DFT code, with a search for lower electronic states (4 atoms): 13 s on 8 vCPUs (AMD EPYC).", "r²SCAN+rVV10 search for saddles and their ends in our DFT code, with the learned potential PET-MAD choosing the steps (116 atoms): 495 s on 16 vCPUs (AMD EPYC).", "search for the lowest product with the learned potential PET-MAD and D3(BJ) (116 atoms): 428 s on 16 vCPUs (AMD EPYC).", "rev-vdW-DF2 single point in our DFT code, with a search for lower electronic states, 2 runs (112 to 116 atoms): 84 to 92 s each on 16 vCPUs (AMD EPYC).", "RPBE single point in our DFT code, with a search for lower electronic states, 2 runs (112 to 116 atoms): 106 to 190 s each on 16 vCPUs (Intel Xeon, Intel Xeon 6975P-C).", "HSE06-D3(BJ) single point in our DFT code, with a search for lower electronic states (116 atoms): 24 s on one H100.", "ωB97M-V single point in our DFT code, with a search for lower electronic states (116 atoms): 58 s on one H100.", "rev-vdW-DF2 single point of a molecule in our DFT code, with a search for lower electronic states (4 atoms): 10 s on 8 vCPUs (AMD EPYC).", "RPBE single point of a molecule in our DFT code, with a search for lower electronic states (4 atoms): 6 s on 8 vCPUs (AMD EPYC).", "HSE06-D3(BJ) single point of a molecule in our DFT code, with a search for lower electronic states (4 atoms): 11 s on 8 vCPUs (AMD EPYC).", "ωB97M-V single point of a molecule in our DFT code, with a search for lower electronic states (4 atoms): 32 s on 8 vCPUs (AMD EPYC).", "HSE06-D3(BJ) single point in our DFT code, with a search for lower electronic states (112 atoms): 620 s on 16 vCPUs (AMD EPYC).", "ωB97M-V single point in our DFT code, with a search for lower electronic states (112 atoms): 2,152 s on 16 vCPUs (AMD EPYC).", "rev-vdW-DF2 single points on 3 structures in our DFT code, with a search for lower electronic states (116 atoms): 468 s on 16 vCPUs (Intel Xeon).", "RPBE single points on 3 structures in our DFT code, with a search for lower electronic states (116 atoms): 260 s on 16 vCPUs (Intel Xeon).", "HSE06-D3(BJ) single points on 3 structures in our DFT code, with a search for lower electronic states (116 atoms): 1,814 s on 16 vCPUs (AMD EPYC).", "ωB97M-V single points on 3 structures in our DFT code, with a search for lower electronic states (116 atoms): 7,910 s on 16 vCPUs (AMD EPYC).", "r²SCAN+rVV10 force constants by finite differences in our DFT code, 4 runs (112 to 116 atoms): 530 to 1,156 s each on 16 vCPUs (AMD EPYC, Intel Xeon).", "r²SCAN+rVV10 force constants by finite differences in our DFT code (4 atoms): 40 s on 8 vCPUs (AMD EPYC)."]}